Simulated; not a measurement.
{"formula": "MnIn2HfO6", "space_group": "R3", "property": "piezoelectric response", "method": {"name": "r²SCAN+U (U = 1.7 eV on Mn), from the Berry phases and stresses of strained cells, the Born charges and the vibrations at Γ, at 0 K, with those charges from Berry phases, and with the electronic permittivity in HSE06, in its magnetic order", "program": "dft", "known_error": "In our tests of r²SCAN on three crystals like wurtzite, d₃₃ was 2 to 20% from the measured one, and a soft crystal's coefficients, or those whose electrons' and atoms' parts largely cancel, can be much further off; none of those tests was on a magnet."}, "notes": ["Perturbation theory here doesn't take r²SCAN with spin, so the electronic permittivity, on which k² and g rest in part, is HSE06's. In our tests HSE06's electronic permittivity was 5% below the measured one in MnO, and 7 to 25% below PBEsol+U's in four oxides.", "The coefficients are the independent ones of one domain, in Voigt's notation, with x along a and y in the plane of a and b. e is for a held strain, and d for a free crystal. Both change sign in the inverted crystal.", "The values leave out spin–orbit coupling.", "The remaining notes are on the crystal's structure and ground state.", "In our tests on oxides of divalent Mn or Ni, the gap in r²SCAN with a U was mostly too narrow, by up to 1.8 eV.", "r²SCAN+U can choose the wrong magnetic order, or give one to a crystal that really has none."], "caution": "Some of these results are doubtful; see the notes after them.", "values": {"largest_longitudinal_e_C_per_m2": 0.54, "largest_longitudinal_d_pC_per_N": 3.8, "largest_shear_d_pC_per_N": 7.7, "size_of_hydrostatic_d_pC_per_N": 2.0, "largest_longitudinal_g_mV_m_per_N": 28.9, "largest_thickness_coupling_k2_percent": 0.9, "largest_shear_thickness_coupling_k2_percent": 2.2, "largest_clamped_film_e31f_C_per_m2": 0.57, "largest_harvesting_figure_GPa": 2.6, "e_C_per_m2": {"e11": -0.18, "e14": 0.28, "e15": -0.3, "e22": -0.07, "e31": -0.11, "e33": -0.54}, "d_pC_per_N": {"d11": -1.9, "d14": 5.6, "d15": -5.7, "d22": -1.1, "d31": 0.5, "d33": -3.0}, "elastic_constants_GPa": {"C11": 285, "C12": 154, "C13": 113, "C33": 221, "C44": 57.6, "C14": 11.9, "C15": -0.6}}, "structure": {"cell": {"a": 5.455, "c": 14.554}, "sites": [["Mn", "3a", 0, 0, 0], ["In", "3a", 0, 0, 0.2176], ["In", "3a", 0, 0, 0.718], ["Hf", "3a", 0, 0, 0.5068], ["O", "9b", 0.0003, 0.71, 0.6082], ["O", "9b", 0.0183, 0.3653, 0.7789]], "relaxed_in": "r²SCAN+U (U = 1.7 eV on Mn)", "starting_structure": "a calculated one from the Alexandria database"}, "ground_state": {"method": "r²SCAN+U", "program": "dft", "energy_above_hull_meV_per_atom": 57, "magnetic_order": "antiferromagnetic"}, "notes_on_the_results": {"notes": ["The longitudinal e is largest in size along c, at −0.54 C/m². Of that, −0.07 comes from the electrons with the atoms held, and −0.47 from the atoms' shifts, to which the vibration at 221 cm⁻¹ (50% In, 26% O and 18% Mn, by kinetic energy) gives −0.76.", "A plate's most nearly longitudinal thickness vibration has a coupling k² of up to 0.9%, with the plate's normal along c. Along it, the static permittivity with the cell held is 16.4, and the stiffness against stretching is 221 GPa. A shear thickness vibration's k² is up to 2.2%, with the normal along (x, y, z) = (0.85, 0.39, 0.35). Its motion is along (x, y, z) = (0.07, −0.70, 0.71), with an e of 0.39 C/m² in size and a stiffness at zero field of 54.5 GPa. The static permittivity along that normal is 13.9.", "In a film that its substrate holds in the plane, the transverse coefficient e₃₁,f, which is the charge on its faces for a stretch in the plane, is up to 0.57 C/m² in size, with the film's normal along (x, y, z) = (−0.68, −0.68, 0.26). With that normal, e₃₁,f is +0.57 C/m² for a stretch along (x, y, z) = (0.69, −0.48, 0.54), against −0.01 for one across that. Of the +0.57, +0.12 comes from the electrons with the atoms held, and +0.45 from the atoms' shifts, to which the vibration at 294 cm⁻¹ (90% O, by kinetic energy) gives +0.37. The harvesting figure e₃₁,f²/ε is up to 2.6 GPa, with the normal along (x, y, z) = (−0.69, −0.69, 0.23), where the film's relative permittivity is 13.9.", "In size, the largest longitudinal d is 3.8 pC/N, along (x, y, z) = (−0.29, 0.77, 0.57). The largest voltage coefficient g of a plate with electrodes on its faces, which is d over the free crystal's permittivity, both along its normal, is 28.9 mV m/N, along (x, y, z) = (−0.30, 0.81, 0.50). The largest shear coefficient of any cut is 7.7 pC/N in size, with the field along (x, y, z) = (0.87, 0.41, 0.26), and the shear in a plane that contains the field. The hydrostatic coefficient, which is the polarisation that an equal pressure on all sides gives, is 2.0 pC/N in size. For a field along the polar axis, in whichever sense gives the larger result, the least of the three principal strain coefficients is −0.5 pC/N. That is no further from zero than its error of 0.8 pC/N, so its sign isn't settled.", "For comparison, the crystal was relaxed again and calculated wholly in PBEsol, with a U of 3.9 eV on Mn. Its volume there is 0.2% smaller. Its gap on the k-mesh is then 1.48 eV. That gives a largest longitudinal e of 0.53 C/m² and d of 4.2 pC/N. That relaxation, and any run in PBEsol with phonons or Berry phases, count in this record's times, but not in its values."]}, "run_times": {"this_property": ["r²SCAN+U finite-difference Γ-point phonons with their ground state (20 atoms, 64 k-points, spin-polarised): 11 min on 16 vCPUs (Intel Xeon).", "r²SCAN+U single point with Berry-phase polarisation, 26 runs (20 atoms, 6×6×6 k-mesh, spin-polarised): 26 s to 3.0 min each on 16 vCPUs (Intel Xeon), summing to 37 min.", "HSE06 single point (20 atoms, 25 k-points, spin-polarised): 54 s on 16 vCPUs (Intel Xeon).", "HSE06 DFPT permittivity and Born charges with their ground state (20 atoms, 25 k-points, further k-points of its own for the field's response, spin-polarised): 7.3 min on 32 vCPUs (Intel Xeon).", "PBEsol+U single point (20 atoms, 49 k-points, spin-polarised): 22 s on 4 vCPUs (Intel Xeon).", "PBEsol+U single point (20 atoms, 196 k-points, spin-polarised): 58 s on 16 vCPUs (Intel Xeon).", "PBEsol+U relaxation (20 atoms, 49 k-points, spin-polarised, 5 steps): 20 s on 16 vCPUs (Intel Xeon).", "PBEsol+U single point with band energies, 2 runs (20 atoms, 196 k-points, spin-polarised): 30 s (bands at 46 k-points) and 59 s (bands at 6 k-points) on 16 vCPUs (Intel Xeon).", "PBEsol+U DFPT Γ-point phonons, permittivity and Born charges with their ground state (20 atoms, 64 k-points, further k-points of its own for the field's response, spin-polarised): 3.0 min on 16 vCPUs (Intel Xeon).", "PBEsol+U single point with Berry-phase polarisation, 5 runs (20 atoms, 6×6×6 k-mesh, spin-polarised): 21 to 74 s each on 16 vCPUs (Intel Xeon), summing to 4.8 min.", "Together these used 20 vCPU-hours."]}}